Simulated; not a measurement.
{"formula": "BiCr2TiO8", "space_group": "Cmmm", "property": "optical response and colour of a metal", "method": {"name": "r²SCAN+U (U = 1 eV on Cr and 1.4 eV on Ti)", "program": "dft", "known_error": "In our tests on 21 metals, its reflectance near 633 nm missed the measured one by 4 percentage points in the median, but by 19 to 28 in copper, TiN and AuAl₂, and in an earlier test by 38 in VN."}, "notes": ["The spectrum is that of independent particles, without local fields or spin–orbit coupling. The free electrons' damping isn't calculated, but taken as 0.1 eV. The transitions between bands are smeared by 0.1 eV, and their lifetimes, which would smooth peaks and dips, are left out.", "A reflectance is a flat surface's at normal incidence, and the colour is that of its mirror reflection in daylight. They and ε are means over polarisations. The film is free-standing and has that mean ε, and the sunlight is AM1.5G. The sphere is far smaller than the wavelength, and a value for a range is a mean over photon energy.", "These are the figures of the magnetic order that is given, and can change much with that order. The plasma energy and colour can be far off if the moments are false.", "The remaining notes are on the crystal's structure and ground state.", "r²SCAN+U can choose the wrong magnetic order, or give one to a crystal that really has none."], "caution": "Some of these results are doubtful; see the notes after them.", "values": {"unscreened_plasma_energy_of_free_electrons_eV": null, "polarisation_of_plasmon_and_onset": "none, as they are those of the mean ε", "lowest_plasmon_eV": null, "interband_onset_eV": null, "reflectance_percent": {"450 nm": 22, "550 nm": 21, "633 nm": 23, "650 nm": 23}, "permittivity_at_633_nm": {"ε1": 7.2, "ε2": 2.8}, "interband_ε2": {"0.5 eV": 9.4, "0.75 eV": 4.7, "1 eV": 2.2, "1.25 eV": 1.9, "1.5 eV": 1.3, "2 eV": 2.9, "3 eV": 3.1, "5 eV": 5.6}, "colour_CIELAB": {"L*": 53, "a*": 4, "b*": -1, "C*": 4}, "sunlight_absorbed_by_an_opaque_piece_percent": 79, "daylight_through_a_10_nm_film_percent": 70, "width_of_hyperbolic_range_eV": 0.06, "absorption_of_a_small_sphere_in_water_um2_per_um3": {"400 to 700 nm": 6.2, "700 to 1350 nm": 3.0}, "mean_interband_ε2_from_800_to_2500_nm": 3.1}, "structure": {"cell": {"a": 6.483, "b": 6.516, "c": 6.18}, "sites": [["Bi", "2a", 0, 0, 0], ["Cr", "4l", 0, 0.5, 0.2622], ["Ti", "2d", 0, 0, 0.5], ["O", "4g", 0.3183, 0, 0], ["O", "4h", 0.3083, 0, 0.5], ["O", "8n", 0, 0.2017, 0.2672]], "relaxed_in": "r²SCAN+U (U = 1 eV on Cr and 1.4 eV on Ti)", "starting_structure": "a calculated one from the Alexandria database"}, "ground_state": {"method": "r²SCAN+U", "program": "dft", "energy_above_hull_meV_per_atom": 112, "magnetic_order": "ferromagnetic"}, "notes_on_the_results": {"notes": ["In this method it is a semimetal, whose few free carriers depend on how the Fermi level is smeared. Their plasma energy comes out about 1.0 eV (0.5 along a, 1.4 along b and 0.9 along c), which is too rough to count as a value, and the plasmon gets none either.", "Up to 8 eV, the mean ε₂ of the transitions between bands has local peaks of 3.3 at 2.1 eV and 6.9 at 4.4 eV. It is already over 1 at 0.3 eV, the lowest energy that is looked at, so no onset is given.", "At 633 nm, depending on the polarisation, it reflects 25% along a, 20% along b and 25% along c, a contrast of 5 points.", "Between 0.5 and 5 eV, a small sphere of it in water absorbs with its most prominent peak at 0.57 eV, where its cross-section for each volume is 13 μm² per μm³ and ε is −3.2 + 2.2i for the polarisation that absorbs most. By 5 eV that cross-section has risen further, to 32. The sphere's plasmon needs ε₁ near −3.5 and a small ε₂.", "From 0.3 eV, the lowest energy that is looked at, to 0.36 eV the crystal is hyperbolic: ε₁ is negative for one polarisation and positive for another, and in both larger in size than ε₂. The loss matters least at 0.30 eV, where ε is 16 + 17i along a, −31 + 17i along b and 17 + 11i along c. Its upper end is set by the positive ε₁, and just beyond it ε is 17 + 19i along c.", "The remaining notes are on the crystal's structure and ground state.", "The crystal comes out as a metal with its U, which suits insulators: a U favours moments, and an order of charges or orbitals that would open a gap can be missed."]}, "run_times": {"this_property": ["r²SCAN+U single point with independent-particle optics (12 atoms, 768 k-points, 384-point k-mesh for the optics, 114 bands, k·p interpolation between the k-points, spin-polarised): 62 s on 16 vCPUs (AMD EPYC)."]}}